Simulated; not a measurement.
{"formula": "Mn2Ge", "space_group": "I4/mmm", "property": "plasma frequency and Fermi velocity", "method": {"name": "r²SCAN", "program": "The DFT code and BoltzTraP2 26.3.1", "known_error": "In our tests on 28 metals, its plasma frequencies missed the measured ones by 13% in the median and were mostly too high, most of all in the magnets Fe and FeSn, at 1.7 and 2.6 times the measured."}, "notes": ["BoltzTraP2 interpolated the bands from 212 irreducible k-points. The sums over the Fermi surface are at 300 K, without spin–orbit coupling. The plasma frequency is Drude's, unscreened. All electrons are taken to have one mean free path λ, which isn't calculated. Correlations that make electrons heavier are left out.", "These are the figures of the magnetic order that is given, and can change much with that order.", "The remaining notes are on the crystal's structure and ground state.", "r²SCAN can give a metal moments that are too large, or that the real one lacks, and can choose the wrong order.", "r²SCAN's large moments on Mn made several metals' volumes over 5% too large in our tests."], "caution": "The crystal's structure or ground state is in some doubt; see the notes after the results.", "values": {"plasma_frequency_eV": 2.94, "rms_fermi_velocity_1e5_m_per_s": 3.11, "resistivity_times_mean_free_path_1e-16_ohm_m2": 18.8, "lowest_plasma_frequency_eV": 2.01, "highest_plasma_frequency_eV": 3.31, "resistivity_times_mean_free_path_along_best_axis_1e-16_ohm_m2": 15.3, "resistivity_times_mean_free_path_along_worst_axis_1e-16_ohm_m2": 34.0, "spin_polarisation_of_current_percent": -30}, "structure": {"cell": {"a": 3.724, "c": 12.814}, "sites": [["Mn", "4c", 0, 0.5, 0], ["Mn", "4e", 0, 0, 0.1666], ["Ge", "4e", 0, 0, 0.3649]], "relaxed_in": "r²SCAN", "starting_structure": "a calculated one from the Alexandria database"}, "ground_state": {"method": "r²SCAN", "program": "dft", "energy_above_hull_meV_per_atom": 25, "magnetic_order": "ferrimagnetic"}, "notes_on_the_results": {"notes": ["The plasma frequency is 3.31 eV in the ab plane and 2.01 along c, with a root mean square of 2.94.", "The resistivity times λ is 15.3 × 10⁻¹⁶ Ω m² in the ab plane and 34.0 along c, with a harmonic mean of 18.8.", "The mean plasma frequency is 1.75 eV for the majority spin and 2.37 eV for the minority spin, which add in squares. In these sums the two spins have 0.25 and 0.26 states per eV and atom, with root-mean-square velocities of 2.65 and 3.47 × 10⁵ m/s. With one relaxation time, the current's spin polarisation is 30%, in favour of the minority spin.", "The remaining notes are on the crystal's structure and ground state.", "Another structure of this formula, one built by analogy with a form of Ni₂Ge, in space group Pnma, lies 11 meV per atom below the crystal.", "In its magnetic order, a distortion shifts atoms by up to 0.02 Å, which is averaged out in the structure that is given."]}, "run_times": {"this_property": ["r²SCAN single point with band energies (6 atoms, 1,024 k-points, bands at 87 k-points, spin-polarised): 40 s on 4 vCPUs (AMD EPYC).", "r²SCAN single point with band energies, 2 runs (6 atoms, 1,024 k-points, spin-polarised): 17 s (bands at 212 k-points) and 24 s (bands at 320 k-points) on 16 vCPUs (AMD EPYC).", "BoltzTraP2, band interpolation and Boltzmann transport, 2 runs (6 atoms, 11 bands): 5 s (87 irreducible k-points) and 7 s (212 irreducible k-points) on 4 vCPUs (Intel Xeon).", "Together these used 14 vCPU-minutes."]}}